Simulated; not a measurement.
{"series": "Hf0.5Zr0.5O2 with 2 N on anion sites and 1 anion vacancy, in a cell of 32 formula units, as a (111) film", "what_changes": "the strain", "about": "These values are gathered from the members' own records, and the series may have further members that aren't given here. A pair of members is compared in the methods that have both. The methods disagree on it if two put it in opposite orders, each by more than any stated margin, and it's otherwise too close to tell if one is within that margin. Signs are counted likewise. A percentage is null where the mean size is within the margin. Agreement between methods doesn't show that they're right.", "quantities": [{"quantity": "the monoclinic (P2₁/c) phase's energy over that of the polar phase in the film's named orientation, in meV per formula unit"}, {"quantity": "the tetragonal (P4₂/nmc) phase's energy over that of the polar phase in the film's named orientation, in meV per formula unit"}, {"quantity": "the best-oriented polar phase's energy over that of the polar phase in the film's named orientation, in meV per formula unit"}, {"quantity": "the polar phase's gap, in eV", "methods_and_checks": ["DFT, from structures that the learned potential PET-MAD proposed. Each semilocal functional has its own relaxations, and any other method is a single point on those of r²SCAN+rVV10. A film is a bulk cell, strained from its own composition's stress-free polar phase. The gap counts a defect's level. The nearest checks against measurements follow. The HSE06 gap, against a film of Hf0.5Zr0.5O2: 6% too high on 1 value (mark 10%). This met our marks."], "agreement": {"margin": 0.03, "all methods": {"on_each_pair's_order": {"agree": 2, "disagree": 0, "too_close_to_tell": 1}}, "r²SCAN against r²SCAN+rVV10": {"on_each_pair's_order": {"agree": 2, "disagree": 0, "too_close_to_tell": 1}, "mean_difference": 0.05, "mean_absolute_difference_as_percent_of_the_mean_size": 1.4}, "PBEsol against r²SCAN+rVV10": {"on_each_pair's_order": {"agree": 2, "disagree": 0, "too_close_to_tell": 1}, "mean_difference": -0.37, "mean_absolute_difference_as_percent_of_the_mean_size": 10.0}, "LDA against r²SCAN+rVV10": {"on_each_pair's_order": {"agree": 2, "disagree": 0, "too_close_to_tell": 1}, "mean_difference": -0.4, "mean_absolute_difference_as_percent_of_the_mean_size": 10.9}, "HSE06 against r²SCAN+rVV10": {"on_each_pair's_order": {"agree": 2, "disagree": 0, "too_close_to_tell": 1}, "mean_difference": 0.973, "mean_absolute_difference_as_percent_of_the_mean_size": 26.4}}}, {"quantity": "the barrier to uniform reversal by the tetragonal structure, in meV per formula unit"}, {"quantity": "the barrier to uniform reversal across the cation planes, in meV per formula unit"}, {"quantity": "the barrier on the lowest free path found, in meV per formula unit"}, {"quantity": "the polarisation that reverses by the tetragonal structure, in μC/cm²", "methods_and_checks": ["DFT, from structures that the learned potential PET-MAD proposed. Each semilocal functional has its own relaxations, and any other method is a single point on those of r²SCAN+rVV10. A film is a bulk cell, strained from its own composition's stress-free polar phase. The nearest checks against measurements follow, for r²SCAN+rVV10. The polarisation by the tetragonal route, against spontaneous ones inferred from Y-doped HfO2 films: 12% off on 3 values (mark 20%). This met our marks. That polarisation, against √3 times the remanent one of (111) HfO2 films with Ce, Y or Zr: 2.1 times as large on 5 values (mark 20%); the changes are 46% off; 2 of 2 go the right way. This missed our marks. A remanent value counts only the part of a film that is polar and switches."], "agreement": {"margin": 0.3, "all methods": {"on_each_pair's_order": {"agree": 3, "disagree": 0}}, "r²SCAN against r²SCAN+rVV10": {"on_each_pair's_order": {"agree": 3, "disagree": 0}, "mean_difference": -1.63, "mean_absolute_difference_as_percent_of_the_mean_size": 3.4}, "PBEsol against r²SCAN+rVV10": {"on_each_pair's_order": {"agree": 3, "disagree": 0}, "mean_difference": 0.867, "mean_absolute_difference_as_percent_of_the_mean_size": 1.8}, "LDA against r²SCAN+rVV10": {"on_each_pair's_order": {"agree": 3, "disagree": 0}, "mean_difference": 2.6, "mean_absolute_difference_as_percent_of_the_mean_size": 5.4}}}, {"quantity": "the polarisation that reverses across the cation planes, in μC/cm²", "methods_and_checks": ["DFT, from structures that the learned potential PET-MAD proposed. Each semilocal functional has its own relaxations, and any other method is a single point on those of r²SCAN+rVV10. A film is a bulk cell, strained from its own composition's stress-free polar phase. The nearest checks against measurements follow, for r²SCAN+rVV10. The polarisation by the tetragonal route, against spontaneous ones inferred from Y-doped HfO2 films: 12% off on 3 values (mark 20%). This met our marks. That polarisation, against √3 times the remanent one of (111) HfO2 films with Ce, Y or Zr: 2.1 times as large on 5 values (mark 20%); the changes are 46% off; 2 of 2 go the right way. This missed our marks. A remanent value counts only the part of a film that is polar and switches."], "agreement": {"margin": 0.3, "all methods": {"on_each_pair's_order": {"agree": 3, "disagree": 0}}, "r²SCAN against r²SCAN+rVV10": {"on_each_pair's_order": {"agree": 3, "disagree": 0}, "mean_difference": 1.03, "mean_absolute_difference_as_percent_of_the_mean_size": 1.5}, "PBEsol against r²SCAN+rVV10": {"on_each_pair's_order": {"agree": 3, "disagree": 0}, "mean_difference": -0.367, "mean_absolute_difference_as_percent_of_the_mean_size": 0.5}, "LDA against r²SCAN+rVV10": {"on_each_pair's_order": {"agree": 3, "disagree": 0}, "mean_difference": -0.3, "mean_absolute_difference_as_percent_of_the_mean_size": 0.4}}}]}